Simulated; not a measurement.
{"formula": "BaCuSi2P3", "space_group": "P2_1/m", "property": "point defect", "of": {"defect": "N on P's site", "site": ["P", "4f", 0.3785, 0.5539, 0.2467]}, "method": {"name": "DD-RSH-CAM supercell at one k-point, with the atoms held where r²SCAN left them after a search in PBEsol, and corrected for its size", "program": "VASP 6.6.1, with our DFT code for the band gap and the permittivities, and pydefect 0.10.1 for the correction", "known_error": "This sort of defect wasn't checked systematically, but donors' levels deeper than 0.1 eV were 0.4 eV from measured ones on average, and anion vacancies' 0.2 eV."}, "notes": ["An electron that might trap itself beside it wasn't sought. Only the nearest neighbours are listed, so longer bonds may be left out."], "structure": {"cell": {"a": 4.56, "b": 10.198, "c": 6.97, "beta": 109.24}, "sites": [["Ba", "2e", 0.2207, 0.25, 0.0088], ["Cu", "2e", 0.4138, 0.25, 0.5973], ["Si", "4f", 0.231, 0.559, 0.5274], ["P", "2e", 0.9147, 0.25, 0.3685], ["P", "4f", 0.3785, 0.5539, 0.2467]], "relaxed_in": "r²SCAN", "starting_structure": "a calculated one from the Open Quantum Materials Database"}, "values": {"host_band_gap_eV": 1.28, "stable_charges": [0], "transition_levels": []}, "ground_state": {"method": "r²SCAN", "program": "our DFT code", "energy_above_hull_meV_per_atom": 8, "magnetic_order": "none"}, "notes_on_the_results": {"notes": ["Charges from +2 to −2 were calculated, in a supercell of 56 atoms whose images lie 9.5 Å apart. There, at one mean-value k-point, away from Γ, VASP relaxed 17 defect structures with PBEsol, and then, with r²SCAN, the best at each charge that the defect held. A relaxation stops, often at its first step in the second functional, once it is predicted to gain under 4 meV more in the first or 8 meV in the second, and that gain is counted. One that runs out of steps may have up to 50 meV left. The size correction (after Kumagai and Oba) uses a static permittivity of 13.0 to 17.2 by axis. Of two sites it is on the one that is lowest at a charge of 0, by 0.04 eV in PBEsol. Its other charges were started only there, and on another site its levels may differ.", "VASP then ran DD-RSH-CAM on one of the defect's structures and on the perfect cell, with the atoms held. Those are the states that were stable in r²SCAN or might become so, and the hybrid hasn't tested any other charge. The valence-band top is the perfect cell's highest level, moved by r²SCAN's step from its k-point to the true top, and the gap of 1.3 eV is DD-RSH-CAM's by our DFT code. DD-RSH-CAM's share of exact exchange falls from 100% at short range to 10% at long range, which is the inverse of the crystal's electronic permittivity, and is half way between at 0.4 Å. In our tests DD-RSH-CAM gives Cu₂O its measured gap, but makes those of CuCl, CuBr and CuI 0.5 to 0.8 eV too wide.", "The defect is neutral at every Fermi level, with no level found in the gap. No positive state was found to be stable in the gap. No negative state was found to be stable in the gap.", "Counting from the valence-band top, the study from r²SCAN's energies, in HSE06's gap of 1.1 eV, has no level in the gap.", "At a charge of 0, it has 2 Si at 1.76 Å and 1 Cu at 2.05 Å, where P had 2 Si at 2.27 Å and 1 Cu at 2.32 Å, and lies 0.6 Å off the site.", "The remaining notes are on the crystal's structure and ground state.", "At its size, the gap in r²SCAN is typically 20 to 40% too narrow, by our tests, and can be under half the real one."]}, "run_times": {"this_property": ["Our DFT code, r²SCAN DFPT permittivity and Born charges with their ground state (14 atoms, 90 k-points, further k-points of its own for the field's response): 91 s on 16 vCPUs (AMD EPYC).", "Our DFT code, RPA@r²SCAN dielectric matrix at one q-point with its ground state (14 atoms, 3 k-points, 1,276 empty bands, 150 eV screening cutoff): 33 s on 16 vCPUs (AMD EPYC).", "Our DFT code, DD-RSH-CAM single point (14 atoms, 48 k-points): 2.6 min on 16 vCPUs (AMD EPYC).", "Our DFT code, DD-RSH-CAM's screened stand-in single point with band energies (14 atoms, 48 k-points, bands at 2 k-points): 3.2 min on 16 vCPUs (AMD EPYC).", "Our DFT code, r²SCAN single point (14 atoms, 40 k-points): 11 s on 4 vCPUs (AMD EPYC).", "Our DFT code, HSE06 single point with band energies (14 atoms, 48 k-points, bands at 2 k-points): 2.7 min on 16 vCPUs (AMD EPYC).", "Our DFT code, r²SCAN single point with band energies (14 atoms, 81 k-points, bands at 4 k-points): 10 s on 4 vCPUs (AMD EPYC).", "Our DFT code, r²SCAN DFPT Γ-point phonons, permittivity and Born charges with their ground state (14 atoms, 90 k-points, further k-points of its own for the field's response): 2.5 min on 16 vCPUs (AMD EPYC).", "pydefect, finite-size charge corrections, 14 runs: 2 s each on 4 vCPUs (AMD EPYC), summing to 28 s.", "Its runs, timed or not, include those on the perfect crystal, and the semilocal search for the defect's structures."]}}